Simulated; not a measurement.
{"formula": "Ba2YSnO6", "space_group": "Fm-3m", "property": "orbital make-up of the electronic states", "method": {"name": "r²SCAN, with Löwdin's projections of the states", "program": "our DFT code", "known_error": "In our tests on 61 crystals, our DFT code and VASP agreed within 0.05 eV on a centre and 1 point on a share nine times in ten, but another choice of orbitals often changes a share by 10 to 60% of itself, and typically moves a centre by 0.1 eV, or by 0.3 for an early metal's d and 0.7 for a metal's p."}, "notes": ["Our DFT code projects the states on free atoms' orbitals, made orthogonal by Löwdin's method, and our own script averages over energy, so counts and shares are approximate.", "A shell's centre is the mean energy of the middle 80% of its filled states, over all its element's atoms, and its marks are the means around their 10% and 90% points. Its count includes its share of the bonds, so a formally empty shell has one too.", "What a shell has below the lowest energy that is counted, as in the 2s bands of N, O and F, is left out, so its count can be short.", "Energies are from the Fermi level, and states are counted down to −12 eV, or −17 for Ba 5p and Sn 5s. A shell may have gaps between its marks, so its centre is a mean and needn't be a level. Weight in a distant band can pull a mark far out, and the centre too.", "Densities of states are of both spins, and are converged to about 5%, except beside narrow peaks and in dips. Those at the Fermi level are averaged over about 0.1 eV, so beside a steep edge they take in its tail.", "The rest of the states lies in shells that aren't named, such as most elements' outer s, or in no orbital, as between the atoms. Most metals' empty p shells aren't projected on, so their neighbours' counts and shares take in part of that weight.", "The empty d shell of Ba is projected on for the shares, and not for the counts.", "The d shells of Ba and Y are wide enough to take in part of the neighbours' states, so their weight in the filled states and at the Fermi level can be too high.", "These states are calculated without spin–orbit coupling, which would split Ba 5p and Sn 5p.", "The remaining notes are on the crystal's structure and ground state.", "r²SCAN can give a metal moments that are too large, or that the real one lacks, and can choose the wrong order."], "caution": "The crystal's structure or ground state is in some doubt; see the notes after the results.", "structure": {"cell": {"a": 8.544}, "sites": [["Ba", "8c", 0.25, 0.25, 0.25], ["Y", "4a", 0, 0, 0], ["Sn", "4b", 0.5, 0.5, 0.5], ["O", "24e", 0.2596, 0, 0]], "relaxed_in": "r²SCAN", "starting_structure": "a calculated one from the Open Quantum Materials Database"}, "values": {"filled_shells": {"Ba 5p": {"electrons_per_atom": 5.9, "centre_eV": -10.68, "lower_mark_eV": -10.9, "upper_mark_eV": -10.4}, "Y 4d": {"electrons_per_atom": 1.4, "centre_eV": -2.06, "lower_mark_eV": -5.5, "upper_mark_eV": -1.0}, "Sn 5s": {"electrons_per_atom": 0.6, "centre_eV": -5.57, "lower_mark_eV": -6.9, "upper_mark_eV": -5.3}, "Sn 5p": {"electrons_per_atom": 0.9, "centre_eV": -3.13, "lower_mark_eV": -3.9, "upper_mark_eV": -2.4}, "O 2p": {"electrons_per_atom": 5.1, "centre_eV": -1.4, "lower_mark_eV": -3.5, "upper_mark_eV": -0.4}}, "states_at_the_fermi_level_per_eV_per_atom": 0.52, "mean_states_per_eV_per_atom_in_ranges_from_the_fermi_level": {"−1.5 to 0 eV": 1.33, "−0.3 to 0 eV": 0.77, "0 to 0.3 eV": 0.34, "0 to 1.5 eV": 0.069}, "shares_at_the_fermi_level_percent": {"O 2p": 96, "Ba 5d": 2, "the rest": 2}, "states_at_the_fermi_level_per_eV_per_atom_of_its_element": {"Ba 5d": 0.046, "Y 4d": 0.016, "Sn 5s": 0.0, "Sn 5p": 0.01, "O 2p": 0.82}}, "ground_state": {"method": "r²SCAN", "program": "our DFT code", "energy_above_hull_meV_per_atom": 59, "magnetic_order": "ferromagnetic"}, "notes_on_the_results": {"notes": ["Within 1.5 eV of the Fermi level the density of states, per eV and atom and averaged over about 0.1 eV, is highest (1.57) at −0.65 eV. It stays above half of that from −1.93 to −0.18 eV, which reaches beyond those 1.5 eV. Within 1.5 eV of the Fermi level it is lowest (0.000) at the upper end of that range.", "The remaining notes are on the crystal's structure and ground state.", "The crystal's carriers and moments are those of holes in its anions' p bands. A functional without exact exchange spreads such holes too far, and so can a hybrid on the same symmetric structure. A real crystal would probably trap them, on single anions or in bonds between two, and not be a magnetic metal."]}, "run_times": {"this_property": ["Our DFT code, r²SCAN single point with density of states, 2 runs (10 atoms, 7×7×7 k-mesh, 13×13×13 k-mesh for the density of states, spin-polarised): 16 s each on 16 vCPUs (AMD EPYC).", "Of these, the runs added for the analysis of the shells (methods run: r²SCAN) used 4.3 vCPU-minutes.", "Of these, the runs added for the analysis of the Fermi level (methods run: r²SCAN) used 4.3 vCPU-minutes.", "A calculation may also rest on runs that weren't added for it."]}}